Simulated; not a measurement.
{"fragment": "cyclo[CCCH2CH2CCHCH2CH2]", "formula": "C8H9", "face": "Ir(211)", "about": "Part of a network of reactions for the thermal atomic layer deposition of Ir on itself. The slab was cut from the crystal at rev-vdW-DF2's lattice (a = 3.859 Å), and is 8.5 Å thick, with its lowest 50% of atoms held. It has (111) terraces three atoms wide, between (100) steps. In rev-vdW-DF2's tests of this slab with Cl, CO and an adatom, a finer k-mesh than the energies' moved an energy of adsorption by up to 0.008 eV (0.4%), a wider cell (where the site was the same) by 0.009 eV (0.5%), and more held layers by 0.02 eV (1.2%), where the percentages are of those energies' mean size.", "method": "Plane-wave PAW DFT. rev-vdW-DF2 made the structures and vibrations, from starts that learned potentials proposed, and r²SCAN+rVV10, optB88-vdW and RPBE are single points on those structures. optB88-vdW is close kin to rev-vdW-DF2, so their agreement shows little, and RPBE has no dispersion, so it binds large fragments too weakly. A star marks what is adsorbed. Each fragment is alone in its cell on a clean face, where a film that grows is crowded and rough. Energies are electronic, with no zero-point energy unless they say so. The slab is Ir72, with its lowest 36 atoms held, in a cell of 1.09 nm² by 25 Å, with a dipole correction. Its k-mesh is 2×2 shifted for structures and 3×3 shifted for energies, which are extrapolated from a Gaussian smearing of 0.2 eV. Each energy had a search for lower electronic states. rev-vdW-DF2's also tested for a magnet, and the other methods have spin only where it found one. Free molecules and solids were relaxed in rev-vdW-DF2 too, in cells and meshes of their own, and each method has one cutoff for them and the slab. Atoms count as bonded within 1.22 times the sum of their covalent radii plus 0.1 Å, and hollows of different stacking aren't told apart. Wavenumbers are with the slab held still, so by the reduced mass the stretch of a bond to one of its atoms is too low, by up to about half where that atom is much the lighter.", "search": "The learned potential PET-MAD relaxed 112 starts, which were made by docking it at random sites. It then tried 96 changes to the lowest. Another learned potential relaxed 144 more starts. DFT relaxed 3 of the proposed structures.", "known_errors": ["Against 9 binding energies of H, O and small molecules on Ru, Rh and Ir, derived from measurements, the mean absolute error was 0.33 eV (29% of the mean size) in rev-vdW-DF2, 0.49 (43%) in r²SCAN+rVV10, 0.33 (29%) in optB88-vdW and 0.29 (25%) in RPBE. In rev-vdW-DF2, all of them were too strong. RPBE's error is mostly that of NH₃ and two alkanes, which it binds too weakly or not at all. In rev-vdW-DF2, 7 differences between them of over 0.2 eV (0.61 on average) were 25% off, and 100% had the right sign. So rev-vdW-DF2 missed our pass mark (0.2 eV and 25%, with differences under 50% off and 85% right in sign). Trends between faces are barely tested. No measured case had a halogen, a precursor or a large ligand, or was on Mo or a compound.", "A random 75 early fragments were searched again, about three times as hard and from another seed. In rev-vdW-DF2 that found a state over 0.1 eV lower (3% of a mean formation energy) in 6 of them, by at most 0.8 eV. The larger ones among them had had about 50 to 65 starts on PET-MAD, where later ones have 112."], "first_starts_that_became_something_else_on_PET-MAD": {"cyclo[CCCH2CH2CCCH2CH2]* + H*": 3, "cyclo[CCCH2CH2CHCCHCH2]* + H*": 1}, "formation_energy_eV": {"reaction": "8 CH4(g) → cyclo[CCCH2CH2CCHCH2CH2]* + 11.5 H2(g)", "rev-vdW-DF2": 5.55, "r²SCAN+rVV10": 6.19, "optB88-vdW": 5.69, "RPBE": 8.32, "range": "2.77 eV, 43% of their mean size (0.64 eV without RPBE)", "signs": "agree"}, "in_rev-vdW-DF2": {"bonded": "C to 2 Ir (×3); C to 1 Ir", "bonds_to_the_slab_Å": {"C1–Ir(s)": [2.06, 2.19], "C2–Ir(s)": [2.01, 2.23], "C9–Ir(s)": [2.18], "C11–Ir(s)": [2.04, 2.17]}, "own_bonds_Å": {"C1–C2": 1.42, "C2–C3": 1.52, "C3–C6": 1.55, "C6–C9": 1.52, "C9–C11": 1.44, "C11–C12": 1.53, "C1–C15": 1.52, "C12–C15": 1.56}, "bader_charge_e": -0.4, "bader_charges_e": {"C1": -0.21, "C2": -0.23, "C3": 0.05, "C6": 0.05, "C9": -0.08, "C11": -0.23, "C12": 0.04, "C15": 0.04}, "work_function_eV": {"clean": 5.53, "with_it": 4.49}, "d_band_centre_of_the_bonded_atoms_when_clean_eV": -2.0, "largest_move_of_a_slab_atom_Å": 0.15, "wavenumbers_cm-1": "104 151 180 188 208 276 280 325 369 400 460 512 555 564 671 681 787 800 819 853 883 894 958 976 992 1045 1068 1133 1149 1168 1178 1236 1253 1265 1283 1302 1320 1363 1407 1414 1427 1447 2901 2905 2929 2938 2944 2965 2987 2992 3014", "poses_and_their_eV_above_it_on_the_structures_mesh": [["C to 2 Ir (×3); C to 1 Ir", 0.0], ["C to 2 Ir (×3); C to 1 Ir", 0.1], ["C to 2 Ir (×3); C to 1 Ir", 0.14]], "structure_Å": "C1 0.00 0.00 1.27; C2 0.14 1.37 1.60; C3 0.68 1.86 2.94; H4 0.43 1.11 3.71; H5 0.19 2.80 3.22; C6 2.21 2.09 2.85; H7 2.39 3.12 2.53; H8 2.67 1.98 3.86; C9 2.94 1.20 1.85; H10 3.88 1.63 1.51; C11 2.77 -0.22 1.71; C12 1.88 -1.01 2.67; H13 1.92 -0.53 3.66; H14 2.30 -2.03 2.80; C15 0.40 -1.14 2.19; H16 0.27 -2.10 1.65; H17 -0.28 -1.19 3.05; Ir(s) -0.82 -0.13 -0.62; Ir(s) 1.69 0.78 0.12; Ir(s) -0.50 2.52 0.08; Ir(s) 3.72 -1.05 0.10"}, "run_times": ["a search for a fragment's poses with the learned potential PET-MAD (89 atoms): 551 s on 16 vCPUs (Intel Xeon).", "relaxations with a learned potential, and not DFT (89 atoms): 20 s on one shared H100.", "rev-vdW-DF2 relaxation of a slab, 4 runs (72 to 89 atoms): 37 to 163 s each on 16 vCPUs (AMD EPYC, Intel Xeon).", "rev-vdW-DF2 single point on a slab, with a search for lower electronic states, 3 runs (72 to 89 atoms): 23 to 814 s each on 16 vCPUs (AMD EPYC, Intel Xeon).", "r²SCAN+rVV10 single point on a slab, with a search for lower electronic states, 2 runs (72 to 89 atoms): 120 to 574 s each on 16 vCPUs (AMD EPYC, Intel Xeon).", "optB88-vdW single point on a slab, with a search for lower electronic states, 2 runs (72 to 89 atoms): 48 s each on 16 vCPUs (AMD EPYC).", "RPBE single point on a slab, with a search for lower electronic states, 2 runs (72 to 89 atoms): 37 to 181 s each on 16 vCPUs (AMD EPYC, Intel Xeon).", "rev-vdW-DF2 force constants of an adsorbate by finite differences in the DFT code, 3 runs (89 atoms): 530 to 916 s each on 16 vCPUs (AMD EPYC, Intel Xeon)."]}